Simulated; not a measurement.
{"formula": "CaCu2F8", "space_group": "I422", "property": "spin–orbit splittings at the band edges", "method": {"name": "r²SCAN with spin–orbit coupling", "program": "dft", "known_error": "In our tests on 11 semiconductors with no atom heavier than tellurium, r²SCAN's split-off energies were typically 5% under the measured ones (in Carrier and Wei, arXiv:cond-mat/0403409), while its gaps are usually too narrow, and its spin splittings have had only one test against measurement (Sakano et al., arXiv:1205.3005)."}, "notes": ["The bands, and so the gap, were made self-consistent with spin–orbit coupling, with no atom moved.", "Coordinates of k are in the reciprocal axes of the conventional cell.", "The remaining notes are on the crystal's structure and ground state.", "In our tests on oxides and fluorides of Cu or Ag that is beyond divalent, the gap in r²SCAN was typically 45 to 65% narrower than HSE06's, which may itself be too wide."], "structure": {"cell": {"a": 5.328, "c": 10.213}, "sites": [["Ca", "2a", 0, 0, 0], ["Cu", "4d", 0, 0.5, 0.25], ["F", "16k", 0.1607, 0.327, 0.8698]], "relaxed_in": "r²SCAN", "starting_structure": "a calculated one from the Alexandria database"}, "values": {"r²SCAN_gap_without_the_coupling_eV": 1.76, "r²SCAN_gap_with_the_coupling_eV": 1.74, "valence_top_at": "zone-boundary point k = (0, 0, 1)", "conduction_bottom_at": "zone-boundary point k = (0.5, 0.5, 0)", "valence_spin_splitting_meV": 0, "valence_spin_splitting_coefficient_α_eV_Å": "under 0.05", "conduction_spin_splitting_meV": 0, "conduction_spin_splitting_coefficient_α_eV_Å": "under 0.05"}, "ground_state": {"method": "r²SCAN", "program": "dft", "energy_above_hull_meV_per_atom": 75, "magnetic_order": "none"}, "notes_on_the_results": {"notes": ["Without the coupling, neither edge is a threefold level that lies clear of the other bands, so no split-off energy is given.", "Spins at the valence edge: the band's two branches lie within 1 meV of each other. Near the zone-boundary point k = (0, 0, 1) they have no splitting that is linear in k, or one with a coefficient under 0.05 eV Å. The fit gives about 0.025, which is too small to be resolved here.", "Spins at the conduction edge: the band's two branches lie within 1 meV of each other. Near the zone-boundary point k = (0.5, 0.5, 0) they have no splitting that is linear in k, or one with a coefficient under 0.05 eV Å.", "The remaining notes are on the crystal's structure and ground state.", "The crystal's relaxation began in space group I222 with 11 atoms in the primitive cell, and ended within 0.03 Å of the higher symmetry of space group I422."]}, "run_times": {"this_property": ["r²SCAN+SOC single point with band energies (11 atoms, 72 k-points, with a search for the band edges over many further k-points): 25 s on 16 vCPUs (AMD EPYC)."]}}